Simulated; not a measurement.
{"formula": "Na3MnSc3Se8", "space_group": "R-3m", "property": "relaxed structure and formation energy", "method": {"name": "r²SCAN", "program": "dft", "known_error": "On compounds other than oxides and halides in our tests, it missed measured formation enthalpies by 0.06 eV per atom and volumes by 1.6% on average. Its competing phases and elements may have used any of our builds. Put on one zero, their energies agreed within 0.13 meV per atom in nine of ten, but about one magnetic run in fifty ended in another state."}, "notes": ["A learned potential took the relaxation's first steps, and DFT finished it. No distortion of lower symmetry was looked for, except any that an order of spins or orbitals brings, so the crystal may be unstable against one.", "The hull is built from a list of measured and predicted phases of these elements, in the same method. Most of those were relaxed by a learned potential and then loosely by DFT, which in a few left the potential's cell as it was.", "In our tests the cohesive energies of 22 transition metals missed by 0.4 eV per atom on average, and a compound carries its elements' errors in proportion.", "A label such as Se1 counts that element's sites, in the structure's order.", "Our list of phases has no other structure of this formula, so none was compared.", "Its gap is called direct or indirect in the zone of the magnetic cell, which is twice as large as the crystal's primitive cell and folds its bands.", "r²SCAN can choose the wrong magnetic order, or give one to a crystal that really has none."], "caution": "Some of these results are doubtful; see the notes after them.", "structure": {"cell": {"a": 7.698, "c": 20.907}, "sites": [["Na", "9d", 0.5, 0, 0.5], ["Mn", "3a", 0, 0, 0], ["Sc", "9e", 0.5, 0, 0], ["Se", "6c", 0, 0, 0.2601], ["Se", "18h", 0.1579, 0.8421, 0.0698]], "relaxed_in": "r²SCAN", "before_relaxation": {"source": "a calculated one from the Alexandria database", "space_group": "R-3m", "cell": {"a": 7.71, "c": 21.234}, "sites": [["Na", "9d", 0.5, 0, 0.5], ["Mn", "3a", 0, 0, 0], ["Sc", "9e", 0.5, 0, 0], ["Se", "6c", 0, 0, 0.2605], ["Se", "18h", 0.1572, 0.8428, 0.0691]]}}, "values": {"formation_energy_eV_per_atom": -1.572, "energy_above_hull_meV_per_atom": 38, "cohesive_energy_eV_per_atom": 4.16, "band_gap_eV": 0.23, "gap_is_direct": false, "least_direct_gap_eV": 0.37, "density_g_per_cm3": 4.13, "volume_Å3_per_atom": 23.84, "magnetic_order": "antiferromagnetic", "kind_of_order_is_decided_in_this_method": true, "net_moment_μB_per_formula_unit": 0.0, "dimensions_of_bonding": 3, "is_polar": false, "nearest_neighbours_Å": {"Mn–Se": 2.56, "Sc–Se": 2.7, "Na–Se": 2.96}, "neighbours": {"Na": "6 Se (2 at 2.96 and 4 at 2.97 Å) [NaSe₆ octahedron, angles 76 to 104°]", "Mn": "6 Se at 2.56 Å [MnSe₆ octahedron]", "Sc": "6 Se (2 at 2.70 and 4 at 2.71 Å) [ScSe₆ octahedron, angles 83 to 97°]", "Se1": "3 Sc at 2.70 Å and 3 Na at 2.96 Å", "Se2": "1 Mn at 2.56 Å, 2 Sc at 2.71 Å and 2 Na at 2.97 Å"}, "shortest_distances_of_other_pairs_Å": {"Na–Na": 3.85, "Mn–Sc": 3.85, "Sc–Sc": 3.85}, "lowest_mixture_of_other_formulas": [{"formula": "NaScSe2", "space_group": "R-3m", "share_of_atoms": 0.8, "formation_energy_eV_per_atom": -1.843, "structure_is_by_analogy": true}, {"formula": "MnSe2", "space_group": "P-3m1", "share_of_atoms": 0.2, "formation_energy_eV_per_atom": -0.675, "structure_is_by_analogy": true}], "energy_above_that_mixture_meV_per_atom": 38}, "notes_on_the_results": {"notes": ["Through its 6 Se, Na shares edges with 4 Na, 2 Mn and 4 Sc, and corners with 6 Sc. Through its 6 Se, Mn shares edges with 6 Na and 6 Sc. Through its 6 Se, Sc shares edges with 4 Na, 2 Mn and 4 Sc, and corners with 6 Na.", "The formation energy is relative to bcc Na, antiferromagnetic δ-Mn (lower in r²SCAN than its usual form), hcp Sc (ferromagnetic in r²SCAN, unlike the real metal; the moments lower that metal by about 40 meV per Sc atom) and trigonal Se.", "The MnSe₂ in the mixture lies 46 meV per atom below a measured form, which is in space group Pa-3 (COD 1010097).", "Calculated moments can open a gap as narrow as this crystal's in one that is really a metal, as r²SCAN's do in TaSe₂, though a real gap may also be wider."]}, "run_times": {"relaxation_and_ground_state": ["The learned potential PET-OMat, first guess at the structure, which DFT may not use (15 atoms): 8 s on 4 vCPUs (Intel Xeon).", "r²SCAN single point, 2 runs (15 atoms, spin-polarised): 23 s (3×3×3 k-mesh) and 28 s (98 k-points, light settings) on 4 vCPUs (Intel Xeon).", "r²SCAN single point, 6 runs (spin-polarised): from 13 s (15 atoms, 128 k-points, light settings) to 75 s (30 atoms, 160 k-points) on 16 vCPUs (Intel Xeon), summing to 3.2 min.", "r²SCAN relaxation, 2 runs (15 atoms, spin-polarised): 13 s (5×5×5 k-mesh, 3 steps) and 17 s (4×4×4 k-mesh, 5 steps) on 16 vCPUs (Intel Xeon).", "r²SCAN single point with band energies, 3 runs (30 atoms, 160 k-points, spin-polarised): from 99 s (bands at 10 k-points) to 3.7 min (bands at 75 k-points) on 16 vCPUs (Intel Xeon), summing to 7.9 min.", "Together these used 3.2 vCPU-hours."]}}